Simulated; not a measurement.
{"formula": "ZrCo2Ni", "space_group": "Cmcm", "property": "relaxed structure and formation energy", "method": {"name": "r²SCAN", "program": "dft", "known_error": "On magnetic metals in our tests, it missed measured formation enthalpies by 0.08 eV per atom and volumes by 2% on average. Its competing phases and elements may have used any of our builds. Put on one zero, their energies agreed within 0.13 meV per atom in nine of ten, but about one magnetic run in fifty ended in another state."}, "notes": ["A learned potential took the relaxation's first steps, and DFT finished it. No distortion of lower symmetry was looked for, except any that an order of spins or orbitals brings, so the crystal may be unstable against one.", "The hull is built from a list of measured and predicted phases of these elements, in the same method. Most of those were relaxed by a learned potential and then loosely by DFT, which in a few left the potential's cell as it was.", "In our tests the cohesive energies of 22 transition metals missed by 0.4 eV per atom on average, and a compound carries its elements' errors in proportion.", "The states at the Fermi level are averaged over about 0.1 eV.", "The formation energy is relative to ω-Zr (lower in r²SCAN than its usual form), ferromagnetic fcc Co (lower in r²SCAN than its usual form) and ferromagnetic fcc Ni.", "Our list of phases has no other structure of this formula, so none was compared.", "r²SCAN puts the magnetic metals Cr, Fe and Co too low in energy beside many of their compounds, so one that has been made can seem unstable, most of all where that element is among its competing phases. In our tests, the formation energies of CoSb, Co₂P, Zr₂Co, HfCo₂, FeGe, FeSi and Cr₃Si lay about 0.1 to 0.2 eV per atom above measured ones, but those of Pt's alloys with Cr or Fe (CrPt₃, FePt, FePt₃ and Fe₃Pt) lay about as far below.", "r²SCAN can give a metal moments that are too large, or that the real one lacks, and can choose the wrong order."], "structure": {"cell": {"a": 5.04, "b": 9.632, "c": 4.381}, "sites": [["Zr", "4c", 0, 0.1867, 0.25], ["Co", "8g", 0.2541, 0.4308, 0.25], ["Ni", "4c", 0, 0.651, 0.25]], "relaxed_in": "r²SCAN", "before_relaxation": {"source": "a calculated one from the Open Quantum Materials Database", "space_group": "Cmcm", "cell": {"a": 5.364, "b": 9.263, "c": 4.258}, "sites": [["Zr", "4c", 0, 0.1667, 0.25], ["Co", "8g", 0.2306, 0.4256, 0.25], ["Ni", "4c", 0, 0.6553, 0.25]]}}, "values": {"formation_energy_eV_per_atom": -0.199, "energy_above_hull_meV_per_atom": 90, "cohesive_energy_eV_per_atom": 5.15, "band_gap_eV": 0.0, "states_at_fermi_level_per_eV_per_atom": 0.67, "unenhanced_sommerfeld_coefficient_mJ_per_K2_per_mol_of_atoms": 1.58, "density_g_per_cm3": 8.36, "volume_Å3_per_atom": 13.29, "magnetic_order": "antiferromagnetic", "kind_of_order_is_decided_in_this_method": true, "net_moment_μB_per_formula_unit": 0.0, "dimensions_of_bonding": 3, "is_polar": false, "nearest_neighbours_Å": {"Co–Ni": 2.48, "Zr–Ni": 2.54}, "neighbours": {"Zr": "4 Ni (2 at 2.54 and 2 at 2.69 Å) and 8 Co (2 at 2.68 and 6 at 2.76 Å) [anticuboctahedron]", "Co": "4 Ni (1 at 2.48, 2 at 2.66 and 1 at 2.97 Å), 4 Co (1 at 2.48 and 3 at 2.56 Å) and 4 Zr (1 at 2.68 and 3 at 2.76 Å) [anticuboctahedron]", "Ni": "8 Co (2 at 2.48, 4 at 2.66 and 2 at 2.97 Å) and 4 Zr (2 at 2.54 and 2 at 2.69 Å) [anticuboctahedron]"}, "shortest_distances_of_other_pairs_Å": {"Zr–Zr": 3.55, "Ni–Ni": 3.64}, "lowest_mixture_of_other_formulas": [{"formula": "Zr6Co23", "space_group": "Fm-3m", "share_of_atoms": 0.569, "formation_energy_eV_per_atom": -0.195, "structure_is_from": "the Materials Project"}, {"formula": "ZrNi3", "space_group": "P6_3/mmc", "share_of_atoms": 0.333, "formation_energy_eV_per_atom": -0.441, "structure_is_from": "the Materials Project"}, {"formula": "ZrCo", "space_group": "Pm-3m", "share_of_atoms": 0.098, "formation_energy_eV_per_atom": -0.318, "structure_is_from": "the Materials Project"}], "energy_above_that_mixture_meV_per_atom": 90}, "run_times": {"relaxation_and_ground_state": ["The learned potential PET-OMat, first guess at the structure, which DFT may not use (8 atoms): 7 s on 4 vCPUs (AMD EPYC).", "r²SCAN single point, 12 runs (8 atoms): from 16 s (96 k-points, spin-polarised) to 55 s (420 k-points, spin-polarised, light settings) on 4 vCPUs, summing to 6.4 min.", "r²SCAN single point, 21 runs (spin-polarised): from 11 s (8 atoms, 420 k-points, light settings) to 44 s (16 atoms, 256 k-points, light settings) on 16 vCPUs, summing to 6.8 min.", "r²SCAN relaxation, 6 runs (spin-polarised): from 14 s (8 atoms, 360 k-points, 5 steps) to 93 s (16 atoms, 180 k-points, 10 steps) on 16 vCPUs, summing to 3.9 min.", "r²SCAN single point with band energies (16 atoms, 432 k-points, bands at 210 k-points, spin-polarised): 52 s on 16 vCPUs (AMD EPYC).", "Together these used 3.5 vCPU-hours."]}}